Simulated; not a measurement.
{"formula": "SrInSn", "space_group": "P-6m2", "property": "optical response and colour of a metal", "method": {"name": "r²SCAN", "program": "dft", "known_error": "In our tests on 21 metals, its reflectance near 633 nm missed the measured one by 4 percentage points in the median, but by 19 to 28 in copper, TiN and AuAl₂, and in an earlier test by 38 in VN."}, "notes": ["The spectrum is that of independent particles, without local fields or spin–orbit coupling. The free electrons' damping isn't calculated, but taken as 0.1 eV. The transitions between bands are smeared by 0.1 eV, and their lifetimes, which would smooth peaks and dips, are left out.", "A reflectance is a flat surface's at normal incidence, and the colour is that of its mirror reflection in daylight. They and ε are means over polarisations. The film is free-standing and has that mean ε, and the sunlight is AM1.5G. The sphere is far smaller than the wavelength, and a value for a range is a mean over photon energy. The dip is the lowest clear local minimum from 390 to 750 nm, and its place is only rough.", "The lowest plasmon is taken as the first energy at which ε₁ rises through zero with an ε₂ under 2, or under 5 if that zero is sharp. The strongest peak of energy loss can lie far higher. Over 8 eV ε₁ often grazes zero, so the plasmon can be many eV wide, and another zero could have counted. Its energy hasn't been tested against measurement."], "caution": "The crystal's structure or ground state is in some doubt; see the notes after the results.", "structure": {"cell": {"a": 4.826, "c": 4.788}, "sites": [["Sr", "1a", 0, 0, 0], ["In", "1d", "1/3", "2/3", 0.5], ["Sn", "1f", "2/3", "1/3", 0.5]], "relaxed_in": "r²SCAN", "starting_structure": "a guess, made by putting other elements into a known structure and scaling its cell"}, "values": {"unscreened_plasma_energy_of_free_electrons_eV": 4.42, "least_unscreened_plasma_energy_over_polarisations_eV": 3.07, "polarisation_of_plasmon_and_onset": "across c", "lowest_plasmon_eV": 11.3, "interband_onset_eV": 0.52, "reflectance_percent": {"450 nm": 41, "550 nm": 48, "633 nm": 41, "650 nm": 39}, "permittivity_at_633_nm": {"ε1": 10, "ε2": 18}, "dip_in_reflectance": {"wavelength_nm": 700, "reflectance_percent": 36}, "interband_ε2": {"0.5 eV": 2.3, "0.75 eV": 26, "1 eV": 15, "1.25 eV": 12, "1.5 eV": 11, "2 eV": 19, "3 eV": 14, "5 eV": 4.4}, "colour_CIELAB": {"L*": 74, "a*": -4, "b*": 5, "C*": 7}, "sunlight_absorbed_by_an_opaque_piece_percent": 51, "daylight_through_a_10_nm_film_percent": 26, "width_of_hyperbolic_range_eV": 0.0, "absorption_of_a_small_sphere_in_water_um2_per_um3": {"400 to 700 nm": 14, "700 to 1350 nm": 11}, "mean_interband_ε2_from_800_to_2500_nm": 15}, "ground_state": {"method": "r²SCAN", "program": "dft", "energy_above_hull_meV_per_atom": 97, "magnetic_order": "none"}, "notes_on_the_results": {"notes": ["The free electrons' plasma energy is 4.42 eV (5.0 across c and 3.1 along c). The plasmon is given for light polarised across c, where the crystal conducts best. That polarisation's ε₁ first rises through zero at 1.19 eV, but with an ε₂ of 15 that is too damped to count as a plasmon. The lowest zero that is sharp, or has little loss, is the plasmon at 11.30 eV.", "Up to 8 eV, the mean ε₂ of the transitions between bands has local peaks of 27 at 0.8 eV, 21 at 2.1 eV and 14 at 3.0 eV. For light polarised across c, the ε₂ of the transitions between bands first reaches 1 at 0.52 eV. A clear window, in which it stays under 1 just above the plasmon, is looked for only where the plasmon lies under 5 eV.", "At 633 nm, by axis, ε is 13 + 24i across c and 4.1 + 3.9i along c. Depending on the polarisation, it reflects 52% across c and 20% along c, a contrast of 32 points.", "Between 0.5 and 5 eV, a small sphere of it in water absorbs with its most prominent peak at 1.48 eV, where its cross-section for each volume is 16 μm² per μm³ and ε is −2.1 + 4.8i for the polarisation that absorbs most. By 5 eV that cross-section has risen further, to 107. The sphere's plasmon needs ε₁ near −3.5 and a small ε₂.", "From 2.86 eV to 4.71 eV, ε₁ is negative for one polarisation and positive for another, and that is the widest of several such stretches. But to count as hyperbolic it has to be larger in size than ε₂ in both, and no such range is 0.05 eV wide. Within that stretch it comes nearest at 3.28 eV, where ε is −5.7 + 14i across c and 5.4 + 7.7i along c.", "The remaining notes are on the crystal's structure and ground state.", "The crystal lies 97 meV per atom above another structure of this formula, one built by analogy with a form of SrGaSn, in space group P6_3/mmc."]}, "run_times": {"this_property": ["r²SCAN single point with independent-particle optics (3 atoms, 9×9×9 k-mesh, 51 bands, k·p interpolation between the k-points): 47 s on 4 vCPUs (Intel Xeon)."]}}